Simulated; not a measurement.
{"formula": "La10Se19", "space_group": "P4_2/n", "property": "point defect", "of": {"defect": "As on Se's site", "site": ["Se", "8g", 0.0708, 0.6145, 0.7492]}, "method": {"name": "r²SCAN+rVV10 supercell at one k-point, searched from several starting structures in PBEsol, corrected for its size, and set against HSE06's band edges", "program": "VASP 6.6.1, with our DFT code for the band edges and the permittivity, and pydefect 0.10.1 for the correction", "known_error": "Twenty-four acceptors' levels were 0.26 eV from measured ones on average, and mostly too deep; formation energies were 0.5 eV off for Schottky and Frenkel pairs, nearly all in halides, and a like calculation of neutral oxygen vacancies was 0.8 eV off."}, "notes": ["Only the nearest neighbours are listed, so longer bonds may be left out."], "caution": "Some of these results are doubtful; see the notes after them.", "values": {"host_band_gap_eV": 1.05, "stable_charges": [1, -1], "further_charges_may_be_stable": true, "transition_levels": [{"charges": "+1/-1", "above_valence_band_eV": 0.3, "below_conduction_band_eV": 0.75}], "formation_energy_with_fermi_level_at_valence_band_top_eV": {"+1": 0.07, "-1": 0.67}, "formation_energy_with_fermi_level_in_mid_gap_eV": 0.15, "growth_for_these_energies": {"favours_the_defect": "most", "chemical_potentials_from_elements_at_0_K_eV": {"As": 0.0, "Se": -0.52}, "in_equilibrium_with": ["elemental As", "solid La₂Se₃ (structure by analogy)"]}}, "structure": {"origin_choice": 2, "cell": {"a": 9.462, "c": 17.107}, "sites": [["La", "4e", 0.75, 0.25, 0.1153], ["La", "8g", 0.043, 0.1528, 0.3795], ["La", "8g", 0.0543, 0.1482, 0.8964], ["Se", "2a", 0.25, 0.25, 0.25], ["Se", "4e", 0.75, 0.25, 0.4341], ["Se", "8g", 0.028, 0.6786, 0.2504], ["Se", "8g", 0.0486, 0.1522, 0.0736], ["Se", "8g", 0.0525, 0.1488, 0.5631], ["Se", "8g", 0.0708, 0.6145, 0.7492]], "relaxed_in": "r²SCAN+rVV10", "starting_structure": "a calculated one from the Materials Project"}, "ground_state": {"method": "r²SCAN+rVV10", "program": "our DFT code", "energy_above_hull_meV_per_atom": 0, "magnetic_order": "none"}, "notes_on_the_results": {"notes": ["Charges from +1 to −1 were calculated, in a supercell of 58 atoms whose images lie 9.5 Å apart. There, at one mean-value k-point, away from Γ, VASP relaxed eleven defect structures with PBEsol, and then, with r²SCAN+rVV10, the best at each charge that the defect held. A relaxation stops, often at its first step in the second functional, once it is predicted to gain under 4 meV more in the first or 8 meV in the second, and that gain is counted. One that runs out of steps may have up to 50 meV left. The size correction (after Kumagai and Oba) uses a static permittivity of 16 to 29 by axis. Of three sites it is on the one that is lowest at a charge of −1, by 1.11 and 1.61 eV in PBEsol. Its other charges were started only there, and on another site its levels may differ. Of the six sites that Se has, only three were calculated.", "Aligned by the mean electrostatic potential, HSE06's valence-band top lies 0.20 eV below r²SCAN+rVV10's, and its conduction-band bottom 0.06 eV above r²SCAN+rVV10's, whose gap is 0.79 eV with the supercell's settings. Unless it is said below, a deep level stays put while those edges move, so its depth changes by that edge's shift.", "The level (+1/−1) is where those two charges cross, but the charge 0 may be stable between them, since the search for a trapped hole found only one that has at most a quarter of its orbital on any one atom, and whose depth this method can't give. Such a carrier can still be a small polaron that one atom shares with its neighbours. By r²SCAN or r²SCAN+rVV10, with the self-interaction taken out, most that we examined had over two thirds of their orbital on seven atoms. The charge of +1 may not be stable at all, since the state at a charge of 0 may lie lower.", "At a charge of −1, it has 2 Se at 2.47 Å and 1 La at 3.05 Å, where Se had 2 Se at 2.51 to 2.93 Å and 1 La at 3.05 Å. At a charge of +1, it has 2 Se at 2.44 Å, where Se had 2 Se at 2.51 to 2.93 Å and 1 La at 3.05 Å (of which 1 La is now 3.28 Å away and 1 Se is now 3.40 Å away), and lies 0.5 Å off the site.", "Much of the conduction-band bottom lies on La, whose 4f levels r²SCAN+rVV10 misplaces, so the defect's levels are less sure than usual.", "These further numbers aren't settled. A state at a charge of 0 isn't counted, since a carrier might trap itself more deeply. If it is counted, then by r²SCAN+rVV10's own states, at +1, 0 and −1, the metastable (0/−1) lies 0.24 eV above the valence-band top. At a charge of 0 the search for a trapped hole found one that is bound by 0.32 eV, but only 18% of it lies on its leading atom. The distortion that traps the hole costs 0.30 eV, so that its light would peak at 0.43 eV.", "With the Fermi level less than 0.38 eV below the conduction-band bottom its energy is below zero, so it would form until it had pushed the Fermi level back.", "The remaining notes are on the crystal's structure and ground state.", "At its size, the gap in r²SCAN+rVV10 is typically 20 to 40% too narrow, by our tests, and can be under half the real one."]}, "run_times": {"this_property": ["Our DFT code, r²SCAN single point, 2 runs (58 atoms): 16 s (8 k-points) and 30 s (36 k-points) on 16 vCPUs (AMD EPYC).", "Our DFT code, r²SCAN single point with band energies, 6 runs (58 atoms, 18 k-points): from 30 s (bands at 4 k-points) to 71 s (bands at 25 k-points) on 16 vCPUs, summing to 5.2 min.", "Our DFT code, HSE06 single point with band energies (58 atoms, 4 k-points, bands at 2 k-points): 34 min on 32 vCPUs (AMD EPYC).", "Our DFT code, r²SCAN DFPT Γ-point phonons, permittivity and Born charges with their ground state (58 atoms, 18 k-points, further k-points of its own for the field's response): 15 min on 16 vCPUs (AMD EPYC).", "pydefect, finite-size charge corrections, 20 runs: 2 to 4 s each on 4 vCPUs, summing to 57 s.", "Its runs, timed or not, include those on the perfect crystal, and any on an element, but not those behind its hull of competing phases."]}}